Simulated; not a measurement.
{"formula": "Sn(SeO3)2", "space_group": "P2_1/c", "property": "point defect", "of": {"defect": "Sb on Sn's site"}, "method": {"name": "HSE06 supercell at one k-point, with the atoms held where r²SCAN left them after a search in PBEsol, and corrected for its size", "program": "VASP 6.6.1, with our DFT code for the band gap and the permittivities, and pydefect 0.10.1 for the correction", "known_error": "Twenty donors' levels were 0.13 eV from measured ones on average, but the eight deeper than 0.1 eV were 0.3 off and the worst 1.2."}, "notes": ["Charges from +1 to −1 were calculated, in a supercell of 54 atoms whose images lie 9.6 Å apart. There, at one mean-value k-point, away from Γ, VASP relaxed eleven defect structures with PBEsol, and then, with r²SCAN, the best at each charge that the defect held. A relaxation stops, often at its first step in the second functional, once it is predicted to gain under 4 meV more in the first or 8 meV in the second, and that gain is counted. One that runs out of steps may have up to 50 meV left. The size correction (after Kumagai and Oba) uses a static permittivity of 5.3 to 12.5 by axis.", "VASP then ran HSE06 on three of the defect's structures and on the perfect cell, with the atoms held. Those are the states that were stable in r²SCAN or might become so, and the hybrid hasn't tested any other charge. The valence-band top is the perfect cell's highest level, moved by r²SCAN's step from its k-point to the true top, and the gap of 5.0 eV is HSE06's by our DFT code. These values leave out spin–orbit coupling, which hardly changes the ground state's gap.", "Only the nearest neighbours are listed, so longer bonds may be left out.", "The remaining notes are on the crystal's structure and ground state.", "The gap in r²SCAN is typically 20 to 30% too narrow, by our tests."], "caution": "Some of these results are doubtful; see the notes after them.", "structure": {"cell": {"a": 4.811, "b": 8.594, "c": 7.036, "beta": 111.43}, "sites": [["Sn", "2a", 0, 0, 0], ["Se", "4e", 0.3616, 0.1509, 0.6883], ["O", "4e", 0.0827, 0.0646, 0.7433], ["O", "4e", 0.2782, 0.1567, 0.1984], ["O", "4e", 0.3493, 0.6538, 0.5794]], "relaxed_in": "r²SCAN", "starting_structure": "a calculated one from the Materials Project"}, "values": {"host_band_gap_eV": 4.95, "stable_charges": [1, -1], "transition_levels": [{"charges": "+1/-1", "above_valence_band_eV": 3.29, "below_conduction_band_eV": 1.66}]}, "ground_state": {"method": "r²SCAN", "program": "our DFT code", "energy_above_hull_meV_per_atom": 0, "magnetic_order": "none"}, "notes_on_the_results": {"notes": ["As the Fermi level rises through the gap, the defect's charge goes from +1 to −1. (+1/−1) lies 3.29 eV above the valence-band top and 1.66 eV below the conduction-band bottom. It takes more than one electron at once (negative U), and there the charge 0 lies 0.17 eV higher.", "Counting from the valence-band top, the study from r²SCAN's energies, in the same gap, has (+1/−1) at 3.25 eV.", "At a charge of +1, it has 6 O at 1.99 Å, where Sn had 6 O at 2.05 Å. At a charge of −1, it has 6 O at 2.14 to 2.41 Å, where Sn had 6 O at 2.05 Å.", "HSE06 often makes so wide a gap too narrow, by a few tenths of an eV or, in the widest, by over 2 eV, so levels may lie further from one edge or both than is given, and one just inside the true gap may be missed.", "Another form of this crystal is 3 meV per atom lower, so this one may be unstable to a distortion that this supercell can't hold."]}, "run_times": {"this_property": ["Our DFT code, r²SCAN single point (18 atoms, 40 k-points): 13 s on 4 vCPUs (AMD EPYC).", "Our DFT code, HSE06 single point with band energies (18 atoms, 24 k-points, bands at 2 k-points): 61 s on 16 vCPUs (AMD EPYC).", "Our DFT code, r²SCAN single point with band energies (18 atoms, 72 k-points, bands at 4 k-points): 25 s on 4 vCPUs (AMD EPYC).", "Our DFT code, r²SCAN DFPT Γ-point phonons, permittivity and Born charges with their ground state (18 atoms, 40 k-points, further k-points of its own for the field's response): 45 s on 16 vCPUs (AMD EPYC).", "pydefect, finite-size charge corrections, 12 runs: 2 to 3 s each on 4 vCPUs, summing to 28 s.", "Its runs, timed or not, include those on the perfect crystal, and the semilocal search for the defect's structures."]}}